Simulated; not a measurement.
{"fragment": "AlCl3", "formula": "AlCl3", "covered_by": "CH3*, 12 in the cell, or 8.6 a nm²", "face": "Al₃Ta(110)", "about": "Part of a network of reactions for the thermal atomic layer deposition of Al3Ta on itself. The slab was cut from the crystal at rev-vdW-DF2's lattice (a = 3.846, c = 8.550 Å), and is 8.1 Å thick, with its lowest 57% of atoms held and Al outermost. In rev-vdW-DF2 it had the lowest surface energy of 23 endings of 9 low-index faces that aren't polar, each in its smallest cell, at chemical potentials midway between those of the film's equilibria with its two neighbouring solids. In rev-vdW-DF2's tests of this slab with Cl, CO and an adatom, a finer k-mesh than the energies' moved an energy of adsorption by up to 0.01 eV (0.7%), a wider cell (where the site was the same) by 0.01 eV (0.6%), and more held layers by 0.04 eV (2.3%), where the percentages are of those energies' mean size.", "method": "Plane-wave PAW DFT in our DFT code. rev-vdW-DF2 made the structures and vibrations, from starts that learned potentials proposed, and r²SCAN+rVV10, optB88-vdW and RPBE are single points on those structures. optB88-vdW is close kin to rev-vdW-DF2, so their agreement shows little. RPBE has no dispersion, so it binds large fragments too weakly, to the slab and to each other. A star marks what is adsorbed. Energies are electronic, with no zero-point energy unless they say so. PET-MAD ran with D3 dispersion. The slab is Al66Ta18, with its lowest 48 atoms held, in a cell of 1.40 nm² by 27.5 Å, with a dipole correction. Its k-mesh is 2×2 shifted for structures and 3×3 for energies, which are extrapolated from a Gaussian smearing of 0.2 eV. Each energy had a search for lower electronic states. rev-vdW-DF2's also tested for a magnet, and the other methods have spin only where it found one. In a bond or a structure the slab's atoms are marked (s) and the layer's (l), and z is from the slab's highest atom under the layer alone. Atoms count as bonded within 1.22 times the sum of their covalent radii plus 0.1 Å, and hollows of different stacking aren't told apart. Wavenumbers are with the slab held still, so by the reduced mass the stretch of a bond to one of its atoms is too low, by up to about half where that atom is much the lighter. The layer is held still too, so the stretch of a heavy atom's bond to one of its light atoms can be several times too low. The layer's copies are spectators, and whatever the equation names is added to them. Every structure has that same count, which stay whole on the slab but are arranged anew, and its energy is taken against the layer alone, as its own search arranged it, which needn't be the lowest way. What is added can squeeze the spectators into the rest of a small cell, which can cost more than on a wide face at this coverage. Only a metal atom that is added, bare or in a complex, may bond to spectators, and not if one of its ligands is their like. Any other bond to one counts as another species, and so as another step. Whether such a layer would form, or last at a process's temperature, isn't tested here.", "the_layer_alone_in_rev-vdW-DF2": {"copies_by_their_bonds": {"C to 1 Al": 9, "C to 1 Al and 1 Ta; H to 1 Ta": 3}}, "known_errors": ["Against 9 binding energies of H, O and small molecules on Ru, Rh and Ir, derived from measurements, the mean absolute error was 0.33 eV (29% of the mean size) in rev-vdW-DF2, 0.49 (43%) in r²SCAN+rVV10, 0.33 (29%) in optB88-vdW and 0.29 (25%) in RPBE. In rev-vdW-DF2, all of them were too strong. RPBE's error is mostly that of NH₃ and two alkanes, which it binds too weakly or not at all. In rev-vdW-DF2, 7 differences between them of over 0.2 eV (0.61 on average) were 25% off, and 100% had the right sign. So rev-vdW-DF2 missed our pass mark (0.2 eV and 25%, with differences under 50% off and 85% right in sign). Trends between faces are barely tested. No measured case had a halogen, a precursor or a large ligand, or was on Mo or a compound.", "In all 26 whole reactions that were checked against tabulated enthalpies (of metal halides, carbonyls and RuO₄), all four methods put the way from the gaseous precursor to the film too far uphill, by a mean 1.6 to 1.9 eV a molecule (47% to 57% of the mean size). Their spread doesn't show this error, and how it's shared among the steps is unknown.", "That check is of clean faces. Among spectators only two values were checked, water's binding among O on Ru and CO's barrier to burning among O on Rh (with 0.44 of a layer, against the measured 0.5), and the mean absolute error was 0.18 eV (20% of the mean size) in rev-vdW-DF2, 0.33 (37%) in r²SCAN+rVV10, 0.18 (21%) in optB88-vdW and 0.27 (30%) in RPBE. These are too few for a pass.", "A lower arrangement may exist. A fragment that is no step's reactant has seldom had such a start.", "Of 161 random states and tops on covered faces, a search twice as long from another seed found one lower by over 0.1 eV for 29 (18%), by 1.12 eV at most, and only a higher one for 25. It found one for 1 of the 2 that had none.", "In 14 random cases with no spin in the narrower cells, VASP's r²SCAN+rVV10 gave the saddles' heights over their two ends within 0.008 eV of this program's on average (1.0% of their mean size), and 0.04 eV at worst."], "search": "The learned potential PET-MAD relaxed 56 starts, and then 48 changes to the lowest. The starts brought the free molecule down onto the layer or into a hole in it, or took its poses from the clean face, so a lower form may lie behind a barrier. Some were set aside, as one of the slab's atoms left its site (5 starts); a spectator rose out of contact with the slab (4 starts). Another learned potential relaxed the lowest again. DFT relaxed 5 of the proposed structures.", "reaction": "AlCl3(g) → AlCl3*", "its_energy_eV": {"covered": {"r²SCAN+rVV10": -0.96, "optB88-vdW": -0.96, "RPBE": -0.07, "signs": "agree"}, "clean": {"rev-vdW-DF2": -2.32, "r²SCAN+rVV10": -2.44, "optB88-vdW": -2.3, "RPBE": -1.45}}, "rise_from_the_clean_face_eV": {"rev-vdW-DF2": 1.47, "r²SCAN+rVV10": 1.48, "optB88-vdW": 1.34, "RPBE": 1.38, "range": "0.14 eV, 10% of their mean size (0.14 eV without RPBE)", "signs": "agree"}, "in_rev-vdW-DF2": {"bonded": "it lies clear of the slab; Al to a spectator's C", "bonded_on_the_clean_face": "Al to 4 Al and 1 Ta; Cl to 1 Al (×2)", "bonds_to_the_slab_Å": "none, and the nearest contact is 4.36 Å", "own_bonds_Å": {"Al1–Cl2": 2.13, "Al1–Cl3": 2.14, "Al1–Cl4": 2.11}, "bader_charge_e": -0.04, "bader_charges_e": {"Al1": 2.37, "Cl2": -0.8, "Cl3": -0.8, "Cl4": -0.8}, "work_function_eV": {"the_layer_alone": 4.65, "with_it": 5.59}, "wavenumbers_cm-1": "20 39 40 89 94 97 149 150 223 366 521 548", "to_the_nearest_spectators_Å": ["Al1–C(l) 2.27", "Cl3–H(l) 2.87", "Cl2–H(l) 2.97"], "structure_Å": "Al1 0.00 0.00 4.18; Cl2 -1.23 1.72 4.45; Cl3 -1.09 -1.84 4.19; Cl4 1.84 -0.02 5.22; C(l) 0.59 0.15 2.00; H(l) -1.55 -4.17 2.59; H(l) -1.95 3.87 2.55"}, "notes": ["AlCl3* is bound differently on the clean face (Al to 4 Al and 1 Ta; Cl to 1 Al (×2)), so the two faces' values are of unlike states."], "doubts": ["Some of these results are doubtful; see the notes after them."], "notes_on_the_results": {"doubts": ["In rev-vdW-DF2 1 of 5 starts of AlCl3* didn't stay as they were. The lowest of those moved an atom of the surface by 1.9 Å, 2.11 eV above the given state."]}, "run_times": ["a search for a fragment's layers with the learned potential PET-MAD (172 atoms): 5,309 s on 16 vCPUs (AMD EPYC).", "anneals by molecular dynamics, and relaxations with a learned potential, and not DFT (132 atoms): 122 s on one shared H100.", "relaxations with a learned potential, and not DFT, 2 runs (132 to 136 atoms): 1 to 2 s each on one shared H100.", "rev-vdW-DF2 relaxation of a slab in our DFT code, 9 runs (132 to 136 atoms): 97 to 429 s each on 16 vCPUs (AMD EPYC, Intel Xeon).", "rev-vdW-DF2 single point on a slab in our DFT code, with a search for lower electronic states, 6 runs (132 to 136 atoms): 26 to 456 s each on 16 vCPUs (AMD EPYC, Intel Xeon).", "a search for a fragment's poses with the learned potential PET-MAD (88 atoms): 585 s on 16 vCPUs (Intel Xeon).", "a search for a fragment's poses among spectators with the learned potential PET-MAD (136 atoms): 2,124 s on 16 vCPUs (Intel Xeon).", "r²SCAN+rVV10 single point on a slab in our DFT code, with a search for lower electronic states, 4 runs (132 to 136 atoms): 181 to 301 s each on 16 vCPUs (AMD EPYC, Intel Xeon).", "optB88-vdW single point on a slab in our DFT code, with a search for lower electronic states, 4 runs (132 to 136 atoms): 70 to 122 s each on 16 vCPUs (AMD EPYC, Intel Xeon).", "RPBE single point on a slab in our DFT code, with a search for lower electronic states, 4 runs (132 to 136 atoms): 51 to 152 s each on 16 vCPUs (AMD EPYC, Intel Xeon).", "rev-vdW-DF2 force constants of an adsorbate by finite differences in our DFT code (136 atoms): 966 s on 16 vCPUs (Intel Xeon).", "rev-vdW-DF2 relaxation with a molecule's height held in our DFT code, with the learned potential PET-MAD choosing the steps, 2 runs (136 atoms): 174 to 992 s each on 16 vCPUs (Intel Xeon)."]}